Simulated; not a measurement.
{"formula": "FrRhF4", "space_group": "C2/c", "property": "spin–orbit splittings at the band edges", "method": {"name": "r²SCAN with spin–orbit coupling", "program": "dft", "known_error": "In our tests on 11 semiconductors with no atom heavier than tellurium, r²SCAN's split-off energies were typically 5% under the measured ones (in Carrier and Wei, arXiv:cond-mat/0403409), while its gaps are usually too narrow, and its spin splittings have had only one test against measurement (Sakano et al., arXiv:1205.3005)."}, "notes": ["The bands, and so the gap, were made self-consistent with spin–orbit coupling, with no atom moved.", "The crystal has an inversion, which with time reversal keeps every level twofold, so no band's spins are split.", "Coordinates of k are in the reciprocal axes of the conventional cell.", "The remaining notes are on the crystal's structure and ground state.", "Nearly all the compounds of Fr from which the hull is built are copies of like elements' compounds, so a missing competing phase is likelier than usual."], "caution": "The crystal's structure or ground state is in some doubt; see the notes after the results.", "values": {"r²SCAN_gap_without_the_coupling_eV": 0.85, "r²SCAN_gap_with_the_coupling_eV": 0.81, "valence_top_at": "Γ", "conduction_bottom_at": "zone-boundary point k = (1, 0, 0)", "valence_spin_splitting_meV": 0, "valence_spin_splitting_coefficient_α_eV_Å": 0, "conduction_spin_splitting_meV": 0, "conduction_spin_splitting_coefficient_α_eV_Å": 0}, "structure": {"cell": {"a": 14.743, "b": 5.448, "c": 5.433, "beta": 110.68}, "sites": [["Fr", "4e", 0, 0.2394, 0.25], ["Rh", "4c", 0.25, 0.25, 0], ["F", "8f", 0.1083, 0.284, 0.8515], ["F", "8f", 0.2314, 0.0703, 0.3026]], "relaxed_in": "r²SCAN", "starting_structure": "a guess, made by putting other elements into another crystal's structure, with its cell estimated from like compounds, by learned potentials and a fit to DFT's volumes"}, "ground_state": {"method": "r²SCAN", "program": "dft", "energy_above_hull_meV_per_atom": 4, "magnetic_order": "none"}, "notes_on_the_results": {"notes": ["Without the coupling, neither edge is a threefold level that lies clear of the other bands, so no split-off energy is given.", "The remaining notes are on the crystal's structure and ground state.", "The crystal's relaxation began in space group P-1 with 12 atoms in the primitive cell, and ended within 0.03 Å of the higher symmetry of space group C2/c.", "In our tests on compounds of Rh, Ir, Pd, Pt or Au with oxygen or a halogen, so narrow a gap in r²SCAN was typically 45 to 65% narrower than HSE06's, which may itself be too wide."]}, "run_times": {"this_property": ["r²SCAN+SOC single point with band energies (12 atoms, 96 k-points, with a search for the band edges over many further k-points): 8.3 min on 16 vCPUs (Intel Xeon)."]}}